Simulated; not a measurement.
{"formula": "RbH2PO4", "space_group": "I-42d", "property": "relaxed structure and ground state", "method": {"name": "r²SCAN", "program": "dft", "in_general": "The crystal is relaxed with density functional theory in a plane-wave PAW code, using r²SCAN, a meta-GGA functional, with spin. DFT starts from a learned potential's guess (PET-MAD or PET-OMat) where that lies near the starting structure, and from the starting structure too where the guess goes far. A few collinear magnetic orders are tried wherever a moment survives, and the relaxation keeps the starting symmetry unless such an order lowers it. All this is at 0 K, for perfectly ordered crystals, without zero-point energy, spin–orbit coupling, a Hubbard U or long-range dispersion forces.", "caveats": ["In the real crystal, the H of each of the shortest hydrogen bonds lies in one of two places at random. Here it lies midway between them."]}, "structure": {"cell": {"a": 7.566, "c": 7.267}, "sites": [["Rb", "4a", 0, 0, 0], ["H", "8d", 0.3641, 0.25, 0.125], ["P", "4b", 0, 0, 0.5], ["O", "16e", 0.0916, 0.6404, 0.8711]], "relaxed_in": "r²SCAN", "starting_structure": "a calculated one from the Materials Project", "before_relaxation": {"space_group": "I-42d", "cell": {"a": 7.63, "c": 7.481}, "sites": [["Rb", "4a", 0, 0, 0], ["H", "8d", 0.3651, 0.25, 0.125], ["P", "4b", 0, 0, 0.5], ["O", "16e", 0.0918, 0.6406, 0.8681]]}}, "values": {"volume_Å3_per_atom": 13.0, "density_g_per_cm3": 2.91, "formation_energy_eV_per_atom": -1.949, "cohesive_energy_eV_per_atom": 4.47, "band_gap_eV": 6.2, "least_direct_gap_eV": 6.23, "magnetic_order": "none"}, "notes_on_the_results": {"notes": ["Relaxed RbH₂PO₄: space group I-42d, 16 atoms in the primitive cell, 13.00 Å³ per atom, 2.91 g/cm³", "Neighbours: Rb has 8 O (4 at 2.96 and 4 at 3.03 Å). H has 2 O at 1.20 Å (177° apart). P has 4 O at 1.54 Å. O has 1 H at 1.20 Å, 1 P at 1.54 Å and 2 Rb at 2.96 and 3.03 Å.", "Formation energy: −1.949 eV per atom, from bcc Rb (space group Im-3m), H₂ molecules, black P (space group Cmce; measured enthalpies start from red P or else from white P, which lies higher) and O₂ molecules.", "Magnetism: no moments survive from a start with parallel spins.", "Band gap (r²SCAN): 6.20 eV, indirect, from a point near k = (0.29, 0.29, 0.04) to Γ. The least direct gap is 6.23 eV, at Γ. Here k is in the reciprocal axes of the conventional cell."]}, "run_times": {"this_calculation": ["The learned potential PET-MAD, first guess at the structure, which DFT may not use (16 atoms): 11 s on 4 vCPUs (AMD EPYC).", "r²SCAN single point, 2 runs (16 atoms): 12 s (45 k-points, spin-polarised) and 17 s (192 k-points) on 4 vCPUs.", "r²SCAN relaxation (16 atoms, 45 k-points, 5 steps): 31 s on 4 vCPUs (Intel Xeon).", "r²SCAN single point with band energies, 2 runs (16 atoms, 45 k-points): 10 s (bands at 10 k-points) and 16 s (bands at 36 k-points) on 4 vCPUs (Intel Xeon).", "Together these used 6.5 vCPU-minutes."]}}